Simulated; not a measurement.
{"formula": "Cs3Ca2H7", "space_group": "I4/mmm", "property": "elastic stiffness", "method": {"name": "r²SCAN, from the stresses under strains of about 1% with the atoms relaxed, at 0 K", "program": "dft", "known_error": "In our tests of r²SCAN on semiconductors and insulators without moments, the bulk modulus was typically 6% from the measured one (167 crystals), and the shear modulus 4%, mostly too high (57)."}, "notes": ["The constants are the independent ones, in Voigt's notation, with x along a and y in the plane of a and b.", "The first three moduli are a polycrystal's, as Hill's means of Reuss's and Voigt's bounds, and they give the sound speeds and the Debye temperature. The hydrostatic bulk modulus is a single crystal's, in the limit of zero pressure. The minimum conductivity is Cahill's estimate of what vibrations alone would carry in the same solid fully disordered, at high temperature, and isn't the crystal's.", "An elastically stable crystal can still have unstable vibrations.", "The remaining notes are on the crystal's structure and ground state.", "The gap in r²SCAN is typically 20 to 30% too narrow, by our tests."], "structure": {"cell": {"a": 4.596, "c": 24.734}, "sites": [["Cs", "2a", 0, 0, 0], ["Cs", "4e", 0, 0, 0.186], ["Ca", "4e", 0, 0, 0.4066], ["H", "2b", 0, 0, 0.5], ["H", "4e", 0, 0, 0.314], ["H", "8g", 0, 0.5, 0.0937]], "relaxed_in": "r²SCAN", "starting_structure": "a calculated one, made by putting other elements into a structure from the Materials Project or the Crystallography Open Database and relaxing it with the learned potential PET-OMat"}, "values": {"bulk_modulus_GPa": 19.0, "shear_modulus_GPa": 12.8, "young_modulus_GPa": 31.4, "poisson_ratio": 0.23, "elastically_stable": true, "elastic_constants_GPa": {"C11": 42.1, "C12": 9.7, "C13": 8.0, "C33": 36.4, "C44": 8.7, "C66": 18.0}, "density_g_per_cm3": 3.09, "hydrostatic_bulk_modulus_GPa": 18.9, "bulk_modulus_bounds_GPa": [18.9, 19.1], "shear_modulus_bounds_GPa": [12.2, 13.4], "universal_anisotropy_index": 0.51, "bulk_over_shear_modulus": 1.49, "young_moduli_along_x_y_z_GPa": [38.8, 38.8, 33.9], "linear_compressibilities_along_x_y_z_per_TPa": [16.2, 16.2, 20.4], "longitudinal_sound_speed_km_per_s": 3.42, "transverse_sound_speed_km_per_s": 2.04, "mean_sound_speed_km_per_s": 2.25, "debye_temperature_K": 240, "minimum_lattice_thermal_conductivity_W_per_m_K": 0.53}, "ground_state": {"method": "r²SCAN", "program": "dft", "energy_above_hull_meV_per_atom": 2, "magnetic_order": "none"}, "run_times": {"this_property": ["r²SCAN relaxation in a fixed cell for the elastic constants, 4 runs (12 atoms, 100 k-points): from 7 s to 11 s (both of those: 4 steps) on 16 vCPUs (Intel Xeon), summing to 32 s.", "r²SCAN relaxation in a fixed cell for the elastic constants (12 atoms, 100 k-points, 2 steps): 11 s on 4 vCPUs (Intel Xeon).", "Together these used 9.3 vCPU-minutes."]}}